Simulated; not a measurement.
{"formula": "C11H11I2N5O4", "space_group": "C2/c", "property": "relaxed structure and formation energy", "method": {"name": "r²SCAN+rVV10", "program": "dft", "known_error": "On molecular and organic crystals with hydrogen in our tests, none with a Hubbard U, it put 14 formation energies 0.1 eV per atom below their measured enthalpies, and made volumes 5% too small, on average. Its competing phases and elements may have used any of our builds. Put on one zero, their energies agreed within 0.13 meV per atom in nine of ten, but about one magnetic run in fifty ended in another state."}, "notes": ["The values with spin–orbit coupling rest on a further run, with no atom moved. All the others leave it out.", "The hull is built from a list of measured and predicted phases of these elements, in the same method. Most of those were relaxed by a learned potential and then loosely by DFT, which in a few left the potential's cell as it was.", "The formation energy leaves out zero-point energy, which matters with so much hydrogen.", "The cohesive energy is relative to free atoms, and not to free molecules.", "An organic compound can lie far above the hull and still keep, since its bonds change only over high barriers.", "The groups are judged by their atoms' distances, and leave out bonds to metals.", "A label such as C1 counts that element's sites, in the structure's order.", "The formation energy is relative to graphite, H₂ molecules, O₂ molecules, N₂ molecules and solid I₂.", "Our list of phases has no other structure of this formula, so none was compared.", "In a crystal of molecules, the gap in r²SCAN+rVV10 was typically 35 to 45% narrower than by G₀W₀ in our tests."], "structure": {"cell": {"a": 30.259, "b": 6.052, "c": 8.117, "beta": 94.93}, "sites": [["C", "4e", 0, 0.1304, 0.25], ["C", "8f", 0.0284, 0.4557, 0.3488], ["C", "8f", 0.1371, 0.3772, 0.1761], ["C", "8f", 0.1812, 0.464, 0.2512], ["C", "8f", 0.189, 0.127, 0.0981], ["C", "8f", 0.2157, 0.3069, 0.1898], ["H", "4e", 0, 0.9503, 0.25], ["H", "8f", 0.0523, 0.4574, 0.9329], ["H", "8f", 0.1805, 0.4562, 0.3855], ["H", "8f", 0.1848, 0.3633, 0.7154], ["H", "8f", 0.237, 0.2338, 0.2902], ["H", "8f", 0.2371, 0.3853, 0.1048], ["O", "8f", 0.1008, 0.4607, 0.183], ["O", "8f", 0.2032, 0.0375, 0.5342], ["N", "4e", 0, 0.5729, 0.25], ["N", "8f", 0.0294, 0.2353, 0.3528], ["N", "8f", 0.1446, 0.1814, 0.0953], ["I", "8f", 0.0924, 0.0148, 0.4884]], "relaxed_in": "r²SCAN+rVV10", "before_relaxation": {"source": "a measured one from the Crystallography Open Database", "space_group": "C2/c", "cell": {"a": 30.866, "b": 6.107, "c": 8.234, "beta": 95.36}, "sites": [["C", "4e", 0, 0.1271, 0.25], ["C", "8f", 0.0289, 0.4477, 0.3439], ["C", "8f", 0.1376, 0.3797, 0.1699], ["C", "8f", 0.1809, 0.4664, 0.2431], ["C", "8f", 0.1886, 0.1293, 0.0971], ["C", "8f", 0.2146, 0.3073, 0.1888], ["H", "4e", 0, 0.9716, 0.25], ["H", "8f", 0.0502, 0.4752, 0.9128], ["H", "8f", 0.1819, 0.4708, 0.3636], ["H", "8f", 0.186, 0.3841, 0.7025], ["H", "8f", 0.2325, 0.2459, 0.2842], ["H", "8f", 0.2341, 0.3813, 0.1171], ["O", "8f", 0.102, 0.4613, 0.1749], ["O", "8f", 0.2025, 0.0347, 0.536], ["N", "4e", 0, 0.5664, 0.25], ["N", "8f", 0.0302, 0.2295, 0.3481], ["N", "8f", 0.145, 0.1838, 0.091], ["I", "8f", 0.0944, 0.0074, 0.484]]}}, "values": {"formation_energy_eV_per_atom": -0.233, "energy_above_hull_meV_per_atom": 270, "cohesive_energy_eV_per_atom": 4.74, "band_gap_eV": 2.33, "gap_is_direct": true, "least_direct_gap_eV": 2.33, "density_g_per_cm3": 2.38, "volume_Å3_per_atom": 11.22, "magnetic_order": "none", "formation_energy_with_spin_orbit_eV_per_atom": -0.233, "band_gap_with_spin_orbit_eV": 2.27, "least_direct_gap_with_spin_orbit_eV": 2.27, "covalent_groups_of_non_metals_per_formula_unit": {"C3H3N3": 1, "C4H4INO2": 2}, "dimensions_of_bonding": 0, "is_polar": false, "nearest_neighbours_Å": {"C–H": 1.09, "C–O": 1.22, "C–N": 1.33, "N–I": 2.1}, "neighbours": {"C1 and C2": "1 H at 1.09 Å and 2 N at 1.33 Å (N–C–N 123 to 124°)", "C3 and C5": "1 O at 1.22 Å, 1 N at 1.38 Å and 1 C at 1.51 Å", "C4 and C6": "2 H at 1.09 Å (108° apart) and 2 C at 1.51 to 1.53 Å (C–C–C 105°)", "H1, H2, H3, H4, H5 and H6": "1 C at 1.09 Å", "O1 and O2": "1 C at 1.22 Å", "N1": "2 C at 1.33 Å (116° apart)", "N2": "2 C at 1.33 Å (117° apart) and 1 I at 2.50 Å", "N3": "2 C at 1.38 Å (113° apart) and 1 I at 2.10 Å", "I": "2 N at 2.10 and 2.50 Å (178° apart)"}, "lowest_mixture_of_other_formulas": [{"formula": "NH4I", "space_group": "P4/nmm", "share_of_atoms": 0.364, "formation_energy_eV_per_atom": -0.499, "structure_is_from": "the Materials Project"}, {"formula": "C3H3O3N3", "space_group": "C2/c", "share_of_atoms": 0.364, "formation_energy_eV_per_atom": -0.711, "structure_is_from": "the Materials Project"}, {"formula": "C", "share_of_atoms": 0.227}, {"formula": "CO2", "space_group": "Pa-3", "share_of_atoms": 0.045, "formation_energy_eV_per_atom": -1.384, "structure_is_from": "the Materials Project"}], "energy_above_that_mixture_meV_per_atom": 270}, "measured": ["Measured at 123 K: a = 30.866 Å, b = 6.107 Å, c = 8.234 Å and β = 95.36° (Raatikainen and Rissanen, CrystEngComm, 2011; COD 7206789). The relaxed volume is 4.2% smaller. In the measured cell, the relaxed fractional coordinates put every atom but H within 0.09 Å of its measured place, and every H within 0.21 Å. A measured place of H is often rough, above all where it was found with X-rays, which hardly see H and put it too near the atom that it is bonded to."], "notes_on_the_results": {"notes": ["DFT reaches this structure both by itself and after a learned potential has taken the relaxation's first steps. No distortion of lower symmetry was looked for, except any that an order of spins or orbitals brings, so the crystal may be unstable against one.", "The strongest bonds, judged by their lengths, form separate C₁₁H₁₁O₄N₅I₂ groups, and the shortest contact between those is H–N at 2.28 Å. Between atoms other than H it is C–O at 2.67 Å.", "No moments survive from a start with parallel spins.", "The band gap is direct, at Γ."]}, "run_times": {"relaxation_and_ground_state": ["The learned potential PET-MAD, first guess at the structure, which DFT may not use (66 atoms): 44 s on 4 vCPUs (AMD EPYC).", "r²SCAN+rVV10 single point, 3 runs (66 atoms, 15 k-points): from 11 s to 12 s (both of those: spin-polarised) on 16 vCPUs, summing to 34 s.", "r²SCAN+rVV10 relaxation, 5 runs (66 atoms): from 7 s (15 k-points, 2 steps) to 44 s (15 k-points, 12 steps) on 16 vCPUs, summing to 2.3 min.", "r²SCAN+rVV10 single point with band energies, 2 runs (66 atoms, 15 k-points): 15 s (bands at 43 k-points) and 17 s (bands at 5 k-points) on 16 vCPUs.", "r²SCAN+rVV10+SOC single point with band energies (66 atoms, 15 k-points, bands at 10 k-points): 35 s on 16 vCPUs (Intel Xeon).", "Together these used 66 vCPU-minutes."]}}